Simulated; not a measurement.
{"formula": "Cs2PbBr2Cl4", "space_group": "I4/mmm", "property": "relaxed structure and formation energy", "method": {"name": "r²SCAN+rVV10", "program": "dft"}, "notes": ["A learned potential took the relaxation's first steps, and DFT finished it. No distortion of lower symmetry was looked for, except any that an order of spins or orbitals brings, so the crystal may be unstable against one.", "The values with spin–orbit coupling rest on a further run, with no atom moved. All the others leave it out. In our tests on four compounds of Pb, formation energies lay 0.12 eV per atom below measured enthalpies on average without the coupling, and 0.03 below with it.", "The hull is built from a list of measured and predicted phases of these elements, in the same method. Most of those were relaxed by a learned potential and then loosely by DFT, which in a few left the potential's cell as it was.", "Without spin–orbit coupling, which lowers free atoms of Tl, Pb, Bi and Po, the cohesive energy is too high.", "The formation energy is relative to bcc Cs, fcc Pb, solid Br₂ and Cl₂ molecules.", "Our list of phases has no other structure of this formula, so none was compared."], "caution": "Some of these results are doubtful; see the notes after them.", "values": {"formation_energy_eV_per_atom": -1.562, "energy_above_hull_meV_per_atom": 8, "cohesive_energy_eV_per_atom": 2.99, "band_gap_eV": 1.02, "gap_is_direct": true, "least_direct_gap_eV": 1.02, "density_g_per_cm3": 4.39, "volume_Å3_per_atom": 32.53, "magnetic_order": "none", "formation_energy_with_spin_orbit_eV_per_atom": -1.539, "band_gap_with_spin_orbit_eV": 0.95, "least_direct_gap_with_spin_orbit_eV": 0.95, "dimensions_of_bonding": 3, "is_polar": false, "nearest_neighbours_Å": {"Pb–Cl": 2.56, "Pb–Br": 2.67, "Cs–Cl": 3.7}, "neighbours": {"Cs": "8 Cl at 3.70 Å and 4 Br at 3.78 Å [CsCl₈Br₄ cuboctahedron]", "Pb": "4 Cl at 2.56 Å and 2 Br at 2.67 Å [PbCl₄Br₂ octahedron]", "Br": "1 Pb at 2.67 Å and 4 Cs at 3.78 Å", "Cl": "1 Pb at 2.56 Å and 4 Cs at 3.70 Å"}, "lowest_mixture_of_other_formulas": [{"formula": "Cs2PbCl6", "space_group": "Fm-3m", "share_of_atoms": 0.333, "formation_energy_eV_per_atom": -1.689, "structure_is_from": "the Materials Project"}, {"formula": "CsBr3", "space_group": "Pnma", "share_of_atoms": 0.296, "formation_energy_eV_per_atom": -1.102, "structure_is_from": "the Materials Project"}, {"formula": "CsPb2Cl5", "space_group": "I4/mcm", "share_of_atoms": 0.254, "formation_energy_eV_per_atom": -1.71, "structure_is_from": "the Materials Project"}, {"formula": "Cs4PbCl6", "space_group": "R-3c", "share_of_atoms": 0.116, "formation_energy_eV_per_atom": -2.113, "structure_is_from": "the Materials Project"}], "energy_above_that_mixture_meV_per_atom": 8}, "structure": {"cell": {"a": 7.553, "c": 10.264}, "sites": [["Cs", "4d", 0, 0.5, 0.25], ["Pb", "2a", 0, 0, 0], ["Br", "4e", 0, 0, 0.2603], ["Cl", "8h", 0.24, 0.24, 0]], "relaxed_in": "r²SCAN+rVV10", "before_relaxation": {"source": "a calculated one from the Alexandria database", "space_group": "I4/mmm", "cell": {"a": 7.895, "c": 10.614}, "sites": [["Cs", "4d", 0, 0.5, 0.25], ["Pb", "2a", 0, 0, 0], ["Br", "4e", 0, 0, 0.2555], ["Cl", "8h", 0.2324, 0.2324, 0]]}}, "notes_on_the_results": {"notes": ["No moments survive from a start with parallel spins.", "The band gap is direct, at Γ.", "At its size, the gap in r²SCAN+rVV10 is typically 20 to 40% too narrow, by our tests, and can be under half the real one."], "on_the_method": {"known_error": "On compounds with a large volume per atom in our tests, it missed measured formation enthalpies by 0.06 eV per atom and volumes by 1.7% on average. Its competing phases and elements may have used any of our builds. Put on one zero, their energies agreed within 0.13 meV per atom in nine of ten, but about one magnetic run in fifty ended in another state."}}, "run_times": {"relaxation_and_ground_state": ["The learned potential PET-MAD, first guess at the structure, which DFT may not use (9 atoms): 12 s on 4 vCPUs (AMD EPYC).", "r²SCAN+rVV10 single point, 3 runs (9 atoms): from 8 s (3×3×3 k-mesh, spin-polarised) to 10 s (3×3×3 k-mesh) on 4 vCPUs (Intel Xeon), summing to 26 s.", "r²SCAN+rVV10 relaxation (9 atoms, 3×3×3 k-mesh, 6 steps): 12 s on 4 vCPUs (Intel Xeon).", "r²SCAN+rVV10 single point with band energies, 2 runs (9 atoms, 3×3×3 k-mesh): 7 s (bands at 10 k-points) and 10 s (bands at 37 k-points) on 4 vCPUs (Intel Xeon).", "r²SCAN+rVV10+SOC single point with band energies (9 atoms, 3×3×3 k-mesh, bands at 7 k-points): 13 s on 16 vCPUs (Intel Xeon).", "Together these used 7.9 vCPU-minutes."]}}